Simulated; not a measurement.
{"formula": "Y2FeAl8", "space_group": "P4/mmm", "property": "electric field gradients and quadrupole couplings", "method": {"name": "r²SCAN", "program": "dft", "known_error": "In our tests on 74 crystals, none a known magnet or with a U, 83 quadrupole couplings lay typically 10% from the measured ones, but small ones can be far off, and in four salts with nearly degenerate d orbitals Fe's Mössbauer splittings were mostly 1.6 to 3 times too large."}, "notes": ["The gradients are for atoms at rest. Vzz is the tensor's principal value of largest size. A coupling is the size of eQVzz/h, for the isotope's tabulated quadrupole moment Q (Stone, IAEA, INDC(NDS)-0833, 2021). A site's number counts its element's sites in the structure's order.", "The gradients are those of the magnetic state, whose order, uneven filling of the orbitals or slight distortion can give a site a gradient or an asymmetry that the structure's symmetry forbids. Where it makes a site's atoms differ, the largest is given. An NQR line leaves out the hyperfine field of that order, which would split it.", "The remaining notes are on the crystal's structure and ground state.", "r²SCAN puts the magnetic metals Cr, Fe and Co too low in energy beside many of their compounds, so one that has been made can seem unstable, most of all where that element is among its competing phases.", "r²SCAN can give a metal moments that are too large, or that the real one lacks, and can choose the wrong order."], "caution": "Some of these results are doubtful; see the notes after them.", "structure": {"cell": {"a": 4.221, "c": 11.155}, "sites": [["Y", "2g", 0, 0, 0.3077], ["Fe", "1a", 0, 0, 0], ["Al", "2e", 0, 0.5, 0.5], ["Al", "2h", 0.5, 0.5, 0.308], ["Al", "4i", 0, 0.5, 0.1165]], "relaxed_in": "r²SCAN", "starting_structure": "a calculated one from the Alexandria database"}, "values": {"sites": {"Y": {"Vzz_1e21_V_per_m2": -0.49, "asymmetry": 0.0}, "Fe": {"Vzz_1e21_V_per_m2": 0.65, "asymmetry": 0.0}, "Al1": {"Vzz_1e21_V_per_m2": 1.94, "asymmetry": 0.11, "Vzz_axis": "at right angles to c", "isotope": "27Al", "quadrupole_coupling_size_MHz": 6.89, "highest_NQR_line_MHz": 2.06}, "Al2": {"Vzz_1e21_V_per_m2": 1.95, "asymmetry": 0.0, "Vzz_axis": "along c", "isotope": "27Al", "quadrupole_coupling_size_MHz": 6.91, "highest_NQR_line_MHz": 2.07}, "Al3": {"Vzz_1e21_V_per_m2": 4.05, "asymmetry": 0.44, "Vzz_axis": "at right angles to c", "isotope": "27Al", "quadrupole_coupling_size_MHz": 14.4, "highest_NQR_line_MHz": 4.16}}}, "ground_state": {"method": "r²SCAN", "program": "dft", "energy_above_hull_meV_per_atom": 36, "magnetic_order": "antiferromagnetic"}, "notes_on_the_results": {"notes": ["By Löwdin's projections, Al1's p orbital along the axis of Vzz holds 0.62 electrons, and the two across it 0.74 each on average; Al2's p orbital along the axis of Vzz holds 0.64 electrons, and the two across it 0.75 each on average; Al3's p orbital along the axis of Vzz holds 0.57 electrons, and the two across it 0.79 each on average. These counts move charge from anions to cations, so they compare only between sites with like neighbours, and to about 0.03 electron. In our tests such counts followed large changes of a gradient, but not always those of about 10%.", "At Y and Fe, a coarser mesh of k-points may change the gradient by up to a quarter, or by 0.04 × 10²¹ V/m² where it is small."]}, "run_times": {"this_property": ["r²SCAN single point with electric field gradients, 2 runs (22 atoms, spin-polarised): 31 s (243 k-points) and 47 s (512 k-points) on 16 vCPUs (AMD EPYC).", "r²SCAN single point (22 atoms, 243 k-points, spin-polarised): 28 s on 16 vCPUs (AMD EPYC).", "Together these used 28 vCPU-minutes."]}}